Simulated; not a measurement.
{"formula": "ErPt3", "space_group": "Pm-3m", "property": "relaxed structure and ground state", "method": {"name": "B3LYP", "program": "our DFT code", "in_general": "The crystal is relaxed with density functional theory in our DFT code, a plane-wave PAW code, using B3LYP, a hybrid functional that was fitted to molecules, with a fifth of exact exchange, with spin. DFT starts from a learned potential's guess (PET-MAD or PET-OMat) where that lies near the starting structure, and from the starting structure too where the guess goes far. A few collinear magnetic orders are tried wherever a moment survives, and the relaxation keeps the starting symmetry unless such an order lowers it. All this is at 0 K, for perfectly ordered crystals, without zero-point energy, spin–orbit coupling, a Hubbard U or long-range dispersion forces. Here r²SCAN relaxes each crystal first and searches its magnetic orders. B3LYP then relaxes it again on a coarser k-mesh, and its energy is corrected to the usual mesh by the change that r²SCAN shows between the two. In HSE06, where we tested it, that leaves an error of about 2 meV per atom in an insulator, and up to 20 in a metal. Where both functionals give a crystal no moments and a gap of over 0.15 eV, and r²SCAN shows that the coarser mesh displaces its structure, that is corrected in the same way.", "caveats": ["Holding 4f in the core can leave false steps in formation energy against La and Lu, which keep it in the valence. We haven't measured them in B3LYP. A frozen 4f shell overstates the lanthanides' contraction. In our r²SCAN tests against measured cells, insulators' volumes were typically 2% too large with Pr or Nd and 1 to 2% too small with Dy to Tm, against 0.5% too large with Y, La or Lu.", "Our PAW files hold the 4f electrons of Er in the core, as those of a trivalent ion, so its 4f moments and levels are left out unless a method treats that shell by name."]}, "notes": ["Er is calculated as trivalent, with its 4f electrons held in the core, so their moment and levels are left out. Its PAW file is pslibrary's, regenerated by Quantum ESPRESSO 7.5's atomic code with an added f projector that was set by agreement with VASP.", "Holding 4f in the core can leave false steps in formation energy against La and Lu, which keep it in the valence. We haven't measured them in B3LYP. A frozen 4f shell overstates the lanthanides' contraction. In our r²SCAN tests against measured cells, insulators' volumes were typically 2% too large with Pr or Nd and 1 to 2% too small with Dy to Tm, against 0.5% too large with Y, La or Lu.", "B3LYP began from r²SCAN's result, and ran on a coarser k-mesh. Its energy is corrected to the usual mesh by the change that r²SCAN shows between the two, which in a metal leaves it uncertain by 5 to 20 meV per atom."], "structure": {"cell": {"a": 4.138}, "sites": [["Er", "1a", 0, 0, 0], ["Pt", "3c", 0, 0.5, 0.5]], "relaxed_in": "B3LYP", "starting_structure": "a measured one from the Crystallography Open Database", "before_relaxation": {"space_group": "Pm-3m", "cell": {"a": 4.052}, "sites": [["Er", "1a", 0, 0, 0], ["Pt", "3c", 0, 0.5, 0.5]]}}, "values": {"volume_Å3_per_atom": 17.71, "density_g_per_cm3": 17.64, "band_gap_eV": 0.0, "magnetic_order_without_4f_moments": "none"}, "measured": ["Measured at an unlisted temperature: a = 4.052 Å (Erdmann and Keller, Journal of Solid State Chemistry 7, 40, 1973; COD 1524324). The relaxed volume is 6.5% larger."], "notes_on_the_results": {"notes": ["Relaxed ErPt₃: space group Pm-3m, 4 atoms in the primitive cell, 17.71 Å³ per atom, 17.64 g/cm³", "Neighbours: Er has 12 Pt at 2.93 Å [cuboctahedron]. Pt has 4 Er at 2.93 Å and 8 Pt at 2.93 Å [cuboctahedron].", "Formation energy: −1.242 eV per atom, from hcp Er (space group P6_3/mmc) and fcc Pt (space group Fm-3m, ferromagnetic in the lowest state that our search found in B3LYP, unlike the real metal).", "Magnetism: no moments. Er's 4f moment is left out, since its 4f electrons are held in the core. No lower state with moments came from a search in r²SCAN, or from a start with high spins in B3LYP.", "r²SCAN had relaxed the crystal to 16.81 Å³ per atom.", "Band gap (B3LYP): none, so it is a metal."]}, "run_times": {"this_calculation": ["The learned potential PET-OMat, first guess at the structure, which DFT may not use (4 atoms): 12 s on 4 vCPUs (Intel Xeon).", "Our DFT code, r²SCAN single point, 6 runs (4 atoms): from 3 s (500 k-points) to 7 s (500 k-points, spin-polarised, light settings) on 4 vCPUs (AMD EPYC), summing to 30 s.", "Our DFT code, r²SCAN relaxation, 2 runs (4 atoms): 8 s (9×9×9 k-mesh, 5 steps) and 14 s (3,456 k-points, 4 steps) on 4 vCPUs (AMD EPYC).", "Our DFT code, B3LYP single point, 3 runs (4 atoms, 500 k-points): from 70 s to 4.2 min (spin-polarised) on 16 vCPUs (Intel Xeon), summing to 9.0 min.", "Our DFT code, B3LYP relaxation (4 atoms, 500 k-points, 6 steps): 3.0 min on 16 vCPUs (AMD EPYC).", "Together these used 3.3 vCPU-hours."]}}